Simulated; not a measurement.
{"formula": "Ag2GeF7", "space_group": "C2/c", "property": "magnetic ground state among collinear orders", "method": {"name": "r²SCAN", "program": "dft", "known_error": "On insulators without a U in our tests, it told rightly whether a magnet has a net moment or is an antiferromagnet in 124 of 135, missed measured ordered moments by 0.4 μB on average, and gave an order to 9 of 22 that really have none. Its competing phases and elements may have used one too. Put on one zero, their energies agreed within 0.13 meV per atom in nine of ten, but about one magnetic run in fifty ended in another state."}, "notes": ["The moments are spins alone, and a site's is that within a sphere whose radius is about 0.4 of its atom's shortest bond.", "A label such as F1 counts that element's sites, in the structure's order."], "caution": "Some of these results are doubtful; see the notes after them.", "values": {"magnetic_order": "antiferromagnetic", "kind_of_order_is_decided_in_this_method": false, "net_moment_μB_per_formula_unit": 0.0, "site_moments_μB": {"Ag": [0.29, -0.29], "F1": [0.24, -0.24]}, "list_of_orders": [{"order": "the ground state's order (spins opposed in none of the Ag–Ag pairs at 3.75 Å, all at 3.80 Å and all at 4.21 Å)", "energy_meV_per_magnetic_atom": -0.3}, {"order": "spins opposed in none of the Ag–Ag pairs at 3.75 Å, all at 3.80 Å and half at 4.21 Å", "energy_meV_per_magnetic_atom": -0.1}, {"order": "spins opposed in none of the Ag–Ag pairs at 3.75 Å, none at 3.80 Å and all at 4.21 Å", "energy_meV_per_magnetic_atom": 0.0}, {"order": "spins opposed in none of the Ag–Ag pairs at 3.75 Å, none at 3.80 Å and half at 4.21 Å", "energy_meV_per_magnetic_atom": 0.0}, {"order": "parallel spins", "energy_meV_per_magnetic_atom": 0}, {"order": "spins opposed in all of the Ag–Ag pairs at 3.75 Å, none at 3.80 Å and all at 4.21 Å", "energy_meV_per_magnetic_atom": 90}]}, "structure": {"cell": {"a": 9.23, "b": 8.053, "c": 9.446, "beta": 113.19}, "sites": [["Ag", "8f", 0.116, 0.1781, 0.1255], ["Ge", "4e", 0, 0.8117, 0.25], ["F", "4e", 0, 0.2857, 0.25], ["F", "8f", 0.0865, 0.026, 0.8951], ["F", "8f", 0.0986, 0.3388, 0.895], ["F", "8f", 0.1682, 0.179, 0.6989]], "relaxed_in": "r²SCAN", "starting_structure": "a calculated one from the Alexandria database"}, "ground_state": {"method": "r²SCAN", "program": "dft", "energy_above_hull_meV_per_atom": 63}, "notes_on_the_results": {"notes": ["By their coarse meshes of k-points, the list's energies can be several meV off.", "The crystal's relaxation moved far from the starting structure.", "The magnetic order is undecided, since the lowest states are too close to rank with confidence. One of them has a net moment of 1.0 μB per formula unit, and the values are for another. Spins are parallel out to 3.75 Å, and opposed in all of the Ag–Ag pairs at 3.80 Å and in all at 4.21 Å. The spins form alternating (010) layers, 1.2 to 2.9 Å apart.", "This is the lowest state found from 19 collinear starts. The list's distances and energies, per Ag, are from rougher runs with fewer k-points, on the structure relaxed from parallel spins. With the full k-points, and relaxed only where that promised a gain, this state lies 0.3 meV per Ag below parallel spins. Relaxing this order promised next to no gain, so its structure is the one to which the parallel start relaxed. The gap depends on the order: in r²SCAN and on the same k-points, another state, with a net moment of 1.0 μB per formula unit, has a gap that is 0.12 eV narrower. The list leaves out further states, from 0.0 up. In the list, the state at +90 is a metal.", "Where a spin is spread over several atoms, as here, the gap in r²SCAN was typically about half of HSE06's in our tests."]}}